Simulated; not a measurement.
{"formula": "Sc14HfNb", "space_group": "Amm2", "property": "Bader charges", "method": {"name": "r²SCAN, with Bader's analysis of the density", "program": "our DFT code", "known_error": "In our tests on over 100 crystals, our DFT code's and VASP's mean charges of an element differed by 0.01 e in the median, and by about 0.3 e at most, in perchlorates, where our DFT code's match a calculation with all the electrons."}, "notes": ["Sites are numbered by element in the order of the structure's list, and are given only where an element's atoms differ by 0.05 e or more.", "A Bader charge is not an oxidation state: in a salt it's usually smaller, and in an alloy it also counts how the atoms share the space.", "Our own script averages the atoms' charges, and gives any maximum of the density on a bond between two like atoms of a non-metal or metalloid to those atoms.", "Electrons between the atoms, as in an electride, count as an atom's unless the density has a maximum there.", "The values leave out spin–orbit coupling.", "The remaining notes are on the crystal's structure and ground state.", "r²SCAN can give a metal moments that are too large, or that the real one lacks, and can choose the wrong order."], "structure": {"cell": {"a": 10.481, "b": 6.487, "c": 11.361}, "sites": [["Sc", "2a", 0, 0, 0], ["Sc", "2a", 0, 0, 0.4993], ["Sc", "4c", 0.2555, 0, 0.6686], ["Sc", "4c", 0.2591, 0, 0.1701], ["Sc", "4d", 0, 0.2491, 0.2507], ["Sc", "4e", 0.5, 0.2498, 0.5793], ["Sc", "8f", 0.2607, 0.2479, 0.4128], ["Hf", "2b", 0.5, 0, 0.8296], ["Nb", "2b", 0.5, 0, 0.3301]], "relaxed_in": "r²SCAN", "starting_structure": "a calculated one from the Alexandria database"}, "values": {"mean_charges_e": {"Sc": 0.44, "Hf": -2.1, "Nb": -3.1}, "charges_of_unlike_sites_e": {"Sc1": 0.09, "Sc2": -0.04, "Sc3": 0.44, "Sc4": 0.69, "Sc5": -0.26, "Sc6": 0.6, "Sc7": 0.8}, "mean_basin_volumes_Å3": {"Sc": 20.9, "Hf": 40.8, "Nb": 45.1}, "electrons_outside_the_atoms_per_formula_unit": 1.0}, "ground_state": {"method": "r²SCAN", "program": "our DFT code", "energy_above_hull_meV_per_atom": 70, "magnetic_order": "ferrimagnetic"}, "notes_on_the_results": {"notes": ["The density has maxima away from the nuclei, whose 1.00 electrons per formula unit belong to no atom.", "The basins leave out 2% of the cell, where the density is under 0.001 electrons per bohr³ or belongs to no atom."]}, "run_times": {"this_property": ["Our DFT code, r²SCAN single point with Bader charges (16 atoms, 600 k-points, spin-polarised): 5.4 min on 16 vCPUs (Intel Xeon)."]}}